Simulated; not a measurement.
{"property": "capture of carriers at a defect's level", "host": "monoclinic ZrO₂", "formula": "ZrO2", "space_group": "P2_1/c", "defect": "Pt on a site of Zr", "symbol": "Pt_Zr", "level": "(-3/-4)", "method": "Every value is calculated by DFT, and not measured, in our plane-wave PAW DFT code. Each is under its method's name: the screened hybrid HSE06; DD-r²SCAN, which is r²SCAN with a share of 1/ε∞ = 0.206 of unscreened exact exchange; the middle-range hybrid HISS; or plain r²SCAN, whose gap is too narrow. The cell has 144 sites, on r²SCAN's lattice, with one mean-value k-point and smooth cutoffs centred on 510 eV (HSE06 and HISS) and 570 eV (DD-r²SCAN and r²SCAN). Each charge's start came from a search of many sites, shapes and spins in r²SCAN and HSE06. HSE06 relaxed those starts. To find two states that a downhill path joins, one charge's structure is then given the other charge and relaxed. Each method relaxed both states at those spins, and followed each along the line through the minima, with closed shells kept unpolarised. Lower electronic states were searched for at both minima's structures, and not at the other points. The points take a looser SCF tolerance than the default, which moved a test's energy by under 0.2 meV. Where the carrier leaves its orbital on the defect, the difference of the two curves is extended as a straight line. Levels have Kumagai and Oba's correction (Phys. Rev. B 89, 195205), and count from that method's own band edges. The ions beyond the cell are added, as a second vibration that a point charge displaces, to the relaxation energies, Huang–Rhys factors, light, barriers and cross-sections. Cross-sections follow Alkauskas, Yan and Van de Walle (Phys. Rev. B 90, 075202), on each method's anharmonic curves. All take HSE06's electron–phonon coupling with the bands within 26 meV of the edge, uncorrected for the cell's charge, and a point charge's Sommerfeld factor at HSE06's harmonic mean mass. That analysis is by our own code. There is no spin–orbit coupling, dispersion term, vibrational entropy or narrowing of the gap by vibrations.", "lab_check": {"result": "This kind missed most of the marks that were set before it was compared with measurements. Only its levels passed. The figures are HSE06's, mostly for Si, Ge and GaN, and no gate oxide or silicon nitride was checked.", "levels": "Passed in HSE06 and DD-r²SCAN, and missed in the other two. 55 of 57 were found, and missed by 0.13 eV on average (10% of the gap), and by up to 0.67. DD-r²SCAN's missed by 0.13, HISS's by 0.18 and r²SCAN's by 0.28. Differences within a host missed by 0.14 eV, which is 90% of their mean size, though those over 0.2 eV had the right sign in 93% of pairs. The only three in oxides (Ga₂O₃ and ZnO) were all about 0.4 eV too shallow (34 to 71% of their depth). HSE06's gaps of GaN and AlN are 8% too narrow, and the other hybrids' 5 to 16% too wide. Oxides' gaps may be further off.", "relaxation_energies": "Missed. 20 were too large by 0.17 eV on average (53% of the measured mean), as an offset and not a factor, and the other hybrids' were larger still. In GaN about 0.07 eV of that comes from how the measured ones are defined. Changes within a host were good to 28%, and those over 0.1 eV had the right sign in 96% of pairs. Ten phonon energies were 37% too low, largely as they leave out the ions beyond the cell.", "light": "Missed. All 16 energies were too low, by 0.45 eV on average (17%; DD-r²SCAN's missed by 12% and HISS's by 11%) and by up to 1.3 in ZnO, though changes over 0.2 eV within a host all had the right sign. Ten widths in GaN were within 11% on average, but their order was unreliable.", "cross_sections": "Missed badly. 30 of 44 got a value. The 16 that release under three times their relaxation energy were off by a median factor of 10, and by up to 10⁵. The other 14 were off by a median factor of about 6,000, and by up to 10¹⁰ or more, nearly all too low, as were all 7 at attractive centres.", "barriers": "Missed. The cross-sections' own had a value for only 11, which missed by 0.02 eV on average, or as much as their size. Of the 16 classical barriers on the curves, 8 were under 0.1 eV, and the rest were 0.12 to 2.3 eV. So a high barrier or a small cross-section here doesn't show that the real capture is slow."}, "known_error": "A random sample, of 69 levels of 25 defects, was repeated in HSE06 in a cell about twice as large, at one k-point. In gaps over 2 eV the levels moved by 0.3% of the gap on average, the relaxation energies by 1.5% of their mean and the barriers by 5% of theirs. In narrower gaps those were 1.3%, 7% and 27%, the last mostly in a few cases. Cross-sections typically moved under twofold, but at worst by over 10⁵ (in Ge). By the later, fuller set of those repeats, about one in nine distances between the minima, and one in seven Huang–Rhys factors, moved by 10% or more. Searching 26 crossings in all coordinates changed their barriers by about 20% of their mean, and lowered 5 by over 0.1 eV. In a small cell, VASP's HSE06 repeated 172 sums of the two relaxation energies to 0.3% of their mean in the wider gaps, and to 0.5% in the narrower. In one more it ended in another electronic state, and was 55% higher. A barrier that rests on an extended curve is rough. Searching 47 defects again, with three times the random moves, found a state that was over 0.1 eV lower at 5 of their 154 stable charges (3%), all in oxides.", "definitions": "Q is the mass-weighted distance along the straight line from the higher charge's minimum (x = 0) to the lower's (x = 1). A charge's relaxation energy is its energy at the other's structure above its own minimum. Its phonon energy is from the cell's curvature along Q about that minimum, and its Huang–Rhys factor counts the phonons in its relaxation. A barrier on the curves is the least classical energy at which the two states meet, with the carrier at its band's edge. Tunnelling or a crossing off the line can make a real activation energy far lower, and a repulsive centre's field adds to it. Marcus's is (released − λ)²/4λ, for the mean relaxation energy λ, where the two are within twofold. A capture is inverted if it releases more than the final charge's relaxation energy. Light's energies are vertical ones, between the level and that band's edge. They're given where they lie in the gap and both charges keep the carrier on the defect, and don't show that it glows. A width is at half height, for a Gaussian. It takes one vibration along the line for all those in the cell, and so is narrower than they would give wherever soft and stiff ones both take part. A cross-section is for direct capture by many phonons alone, into one final structure, and is the coefficient over √(3kT/m), with the density-of-states mass. It leaves out capture through excited or hydrogen-like states, other vibrations, Auger capture and light, so a real one can be far larger. The carrier is taken to be in its band, though many oxides trap holes by themselves. A host's atom between the sites, with an empty site beside it, has sometimes just swung aside by about 1 Å, with its bonds whole. A small v is a vacancy.", "notes_with_values_in_HSE06_unless_they_name_another_method": ["In this host HSE06 traps a hole with no defect, about 0.18 eV from its band's edge. So a defect binds one only by as much as its level is deeper than that.", "Some of these results are doubtful; see the notes after them."], "band_gap_eV": {"HSE06": 5.29, "DD-r²SCAN": 6.01, "HISS": 6.14, "r²SCAN": 4.15}, "level_above_valence_band_eV": {"HSE06": 3.6, "DD-r²SCAN": 4.03, "HISS": 4.39, "r²SCAN": 2.79}, "distance_between_the_minima_u½Å": {"HSE06": 4.96, "DD-r²SCAN": 4.93, "HISS": 4.91, "r²SCAN": 5.02}, "longest_move_of_an_atom_Å": {"HSE06": 0.32, "DD-r²SCAN": 0.33, "HISS": 0.31, "r²SCAN": 0.36}, "part_of_each_relaxation_energy_from_ions_beyond_the_cell_eV": 0.27, "states": [{"charge": -3, "net_spin_μB": 1, "structure_in_HSE06": "One O lies between the sites, with 3 Zr at 2.00 to 2.71 Å, 1 Pt at 2.02 Å and 1 O at 2.42 Å. One Pt lies between the sites, with 3 O at 1.99 to 2.24 Å and 1 Zr at 2.68 Å. A 7-fold site of Zr is empty, 2.58 Å from the O and 1.22 Å from the Pt. A 3-fold site of O is empty, 1.07 Å from the O and 1.11 Å from the Pt. The two empty sites are 2.07 Å apart. Those two atoms are 2.02 Å apart.", "relaxation_energy_eV": {"HSE06": 1.22, "DD-r²SCAN": 1.28, "HISS": 1.33, "r²SCAN": 1.12}, "phonon_energy_meV": {"HSE06": 22, "DD-r²SCAN": 23, "HISS": 23, "r²SCAN": 22}, "Huang_Rhys_factor": {"HSE06": 45.0, "DD-r²SCAN": 47.0, "HISS": 48.0, "r²SCAN": 42.0}}, {"charge": -4, "net_spin_μB": 0, "structure_in_HSE06": "One O lies between the sites, with 1 Pt at 1.99 Å, 3 Zr at 1.99 to 2.82 Å and 2 O at 2.42 to 2.59 Å. One Pt lies between the sites, with 2 O at 1.99 Å and 2 Zr at 2.62 to 2.79 Å. A 7-fold site of Zr is empty, 2.59 Å from the O and 1.48 Å from the Pt. A 3-fold site of O is empty, 1.01 Å from the O and 1.04 Å from the Pt. The two empty sites are 2.07 Å apart. Those two atoms are 1.99 Å apart.", "relaxation_energy_eV": {"HSE06": 1.45, "DD-r²SCAN": 1.51, "HISS": 1.56, "r²SCAN": 1.35}, "phonon_energy_meV": {"HSE06": 20, "DD-r²SCAN": 20, "HISS": 21, "r²SCAN": 19}, "Huang_Rhys_factor": {"HSE06": 63.0, "DD-r²SCAN": 64.0, "HISS": 65.0, "r²SCAN": 61.0}}], "electron_capture": {"reaction": "Pt_Zr(-3) + e⁻ → Pt_Zr(-4)", "centre": "repulsive", "energy_released_eV": {"HSE06": 1.69, "DD-r²SCAN": 1.98, "HISS": 1.74, "r²SCAN": 1.36}, "barrier_on_the_curves_eV": {"HSE06": 0.01, "DD-r²SCAN": 0.05, "HISS": 0.01, "r²SCAN": 0.0}, "Marcus's_barrier_eV": {"HSE06": 0.02, "DD-r²SCAN": 0.06, "HISS": 0.02, "r²SCAN": 0.0}, "emitted_light_eV": {"HSE06": 0.24, "DD-r²SCAN": 0.47, "HISS": 0.19}, "absorbed_light_that_frees_the_carrier_eV": {"HSE06": 2.91, "DD-r²SCAN": 3.26, "HISS": 3.07, "r²SCAN": 2.48}, "doubts_on_the_cross_section": "A point charge overstates the repulsion of so heavy or weakly screened a carrier.", "direct_multiphonon_cross_section_at_300_K_cm²": {"HSE06": 1.3e-20, "DD-r²SCAN": 5.1e-21, "HISS": 1.5e-20, "r²SCAN": 1.9e-20}, "its_range_among_the_hybrids_in_decades": 0.5, "in_HSE06": {"coupling_eV_per_u½Å": 0.0047, "coupling_taken_at": "Pt_Zr(-4)", "Sommerfeld_factor_at_300_K": 9.5e-06, "coefficient_at_300_K_cm³_per_s": 8.8e-14, "cross_section_cm²": {"150 K": 3.9e-22, "450 K": 6.5e-20}, "its_activation_energy_near_300_K_eV": 0.11}}, "hole_capture": {"reaction": "Pt_Zr(-4) + h⁺ → Pt_Zr(-3)", "centre": "attractive", "energy_released_eV": {"HSE06": 3.6, "DD-r²SCAN": 4.03, "HISS": 4.39, "r²SCAN": 2.79}, "barrier_on_the_curves_eV": {"HSE06": "not found, as too few points count", "DD-r²SCAN": "not found, as too few points count", "HISS": "over 2.5"}, "Marcus's_barrier_eV": {"HSE06": 0.96, "DD-r²SCAN": 1.25, "HISS": 1.51, "r²SCAN": 0.49}, "emitted_light_eV": {"HSE06": 2.38, "DD-r²SCAN": 2.75, "HISS": 3.07, "r²SCAN": 1.67}, "its_width_at_0_K_eV": {"HSE06": 0.43, "DD-r²SCAN": 0.43, "HISS": 0.44, "r²SCAN": 0.41}, "absorbed_light_that_frees_the_carrier_eV": {"HSE06": 5.05, "DD-r²SCAN": 5.54, "HISS": 5.95, "r²SCAN": 4.14}, "doubts_on_the_cross_section": "An attractive centre often captures much faster through its hydrogen-like states.", "direct_multiphonon_cross_section_at_300_K_cm²": {"HISS": "under 1e-24", "r²SCAN": 1.4e-22}, "in_HSE06": {"coupling_eV_per_u½Å": 0.0049, "coupling_taken_at": "Pt_Zr(-3)", "Sommerfeld_factor_at_300_K": 52.0}}, "agreement_between_methods": {"the_level_lies": {"in the gap's upper half": "HSE06, DD-r²SCAN, HISS and r²SCAN"}, "the_lower_barrier_on_the_curves_is": {"the electron's": "HISS and r²SCAN"}, "the_electron's_capture_is": {"inverted": "HSE06, DD-r²SCAN, HISS and r²SCAN"}, "the_hole's_capture_is": {"inverted": "HSE06, DD-r²SCAN, HISS and r²SCAN"}, "range_of_λ_among_the_hybrids_as_percent_of_its_mean": 8}, "atoms_in_HSE06": {"orbital_that_takes_the_carrier": "By Löwdin's projections at x = 0.5 and one k-point, which can make like atoms differ, it has 60% on Pt1 (mostly d) and 11% on O3 (mostly p), and 2% on the half of the atoms that is furthest from the defect.", "bonds_and_near_distances_that_change_most_Å_from_-3_to_-4": ["O3–Pt1 2.244 → 2.742", "Zr1–Pt1 2.970 → 2.786", "Zr2–O12 2.276 → 2.394", "Zr3–O1 2.709 → 2.816", "O9–Zr2 2.163 → 2.263", "Zr4–O3 2.014 → 1.928"], "columns": "atom | place at x = 0, in Å from the defect's middle | move to x = 1, in Å | moments at x = 0 and 1, in μB | Bader charges likewise", "nearest_atoms": ["Pt1 | -0.10 -0.61 0.38 | -0.22 0.07 0.16 | 0.64 0.00 | 0.46 0.01", "O1 | -0.36 1.15 -0.59 | -0.06 -0.02 0.04 | 0.00 0.00 | -1.21 -1.18", "O2 | -0.07 -2.48 1.03 | -0.03 0.04 0.01 | 0.01 0.00 | -1.23 -1.24", "Zr1 | -1.76 1.83 0.66 | -0.02 -0.01 0.05 | 0.03 0.00 | 2.67 2.61", "Zr2 | -1.33 -0.31 -1.99 | 0.09 -0.04 0.07 | 0.00 0.00 | 2.65 2.61", "O3 | 0.23 -1.55 -1.63 | 0.11 0.01 -0.30 | 0.15 0.00 | -1.22 -1.27", "O4 | 1.85 0.81 1.79 | 0.00 0.01 0.02 | 0.01 0.00 | -1.33 -1.33", "O5 | 2.84 -2.04 -0.88 | 0.03 -0.02 -0.02 | 0.00 0.00 | -1.35 -1.35", "O6 | -0.07 0.94 -2.99 | -0.01 0.08 0.04 | 0.00 0.00 | -1.32 -1.32", "O7 | 2.36 -1.99 2.06 | 0.01 0.00 -0.01 | 0.00 0.00 | -1.35 -1.35", "O8 | 2.40 0.89 -1.07 | -0.01 0.00 0.00 | 0.00 0.00 | -1.32 -1.32", "O10 | -0.16 3.10 1.13 | 0.02 -0.02 0.00 | 0.00 0.00 | -1.33 -1.34", "Zr3 | 1.44 2.18 -2.33 | 0.03 0.01 -0.02 | 0.00 0.00 | 2.73 2.72", "O11 | -1.01 1.11 2.54 | -0.11 0.19 0.19 | 0.06 0.00 | -1.34 -1.34", "Zr4 | 1.53 -2.92 -2.32 | 0.03 -0.03 -0.06 | 0.02 0.00 | 2.71 2.68", "O12 | -2.53 0.71 -3.63 | 0.00 0.00 0.00 | 0.00 0.00 | -1.40 -1.40"]}, "curves_in_HSE06": {"columns": "x | Q in u½Å | the cell's energy in eV above its own minimum, of Pt_Zr(-3) | of Pt_Zr(-4). Brackets mark a point that the curve leaves out, as one charge's electrons are changing their state there or before it, and a dash one that wasn't obtained.", "points": ["-1.08 | -5.36 | 2.633 | –", "-0.84 | -4.15 | 1.436 | (4.025)", "-0.59 | -2.91 | 0.636 | (3.016)", "-0.33 | -1.65 | 0.186 | 2.125", "0.00 | 0.00 | 0.000 | 1.181", "0.25 | 1.24 | 0.083 | 0.657", "0.50 | 2.48 | 0.299 | 0.289", "0.75 | 3.72 | 0.599 | 0.072", "1.00 | 4.96 | 0.946 | 0.000", "1.35 | 6.70 | 1.540 | 0.137", "1.73 | 8.60 | 2.419 | 0.599", "2.12 | 10.52 | 3.596 | 1.402", "2.52 | 12.52 | (5.137) | 2.605"]}, "host_crystal": {"primitive_cell_Å": ["5.1534 0.0000 -0.0098", "0.0000 5.2249 0.0000", "-0.8617 0.0000 5.2606"], "supercell_matrix": [[-1, -2, -1], [1, -2, 1], [-2, 1, 1]], "nearest_image_Å": 12.5, "means_over_directions_in_r²SCAN": {"optical_permittivity": 4.86, "static_permittivity": 20.1, "mean_longitudinal_optical_phonon_meV": 87}, "masses_of_one_band_and_valley_in_HSE06": {"electron": {"density_of_states": 3.1, "harmonic_mean": 1.4}, "hole": {"density_of_states": 3.3, "harmonic_mean": 2.6}}}, "notes_on_the_results": {"notes_with_values_in_HSE06_unless_they_name_another_method": ["This Pt_Zr(-3) lies 0.15 eV above the lowest that was found at that charge, and so is metastable. The level between the two charges' lowest states is at 3.75 eV from the valence band's edge.", "In Pt_Zr(-3), Pt has left its site.", "Pt_Zr(-3) is never the lowest charge (a negative U), by at least 0.65 eV: -2 and -4 are equal at 4.40 eV from the valence band's edge.", "In Pt_Zr(-4), Pt has left its site."]}, "run_times": ["HSE06 relaxation and search for lower electronic states in our DFT code, 4 runs (144 atoms): 26 to 33 s each on one H100.", "HSE06 in our DFT code: both charges' relaxations, the points of both curves, and the searches for lower electronic states (144 atoms): 193 s on one H100.", "HSE06 relaxation of the perfect supercell, and band edges in the primitive cell, in our DFT code (144 atoms): 16 s on one H200.", "HSE06 electron–phonon couplings with the band edges in our DFT code (144 atoms): 139 s on one H100.", "DD-r²SCAN in our DFT code: both charges' relaxations, the points of both curves, and the searches for lower electronic states (144 atoms): 261 s on one H100.", "DD-r²SCAN relaxation of the perfect supercell, and band edges in the primitive cell, in our DFT code (144 atoms): 15 s on one H200.", "HISS in our DFT code: both charges' relaxations, the points of both curves, and the searches for lower electronic states (144 atoms): 250 s on one H100.", "HISS relaxation of the perfect supercell, and band edges in the primitive cell, in our DFT code (144 atoms): 33 s on one H200.", "r²SCAN in our DFT code: both charges' relaxations, the points of both curves, and the searches for lower electronic states (144 atoms): 928 s on 32 vCPUs (AMD EPYC 9755).", "r²SCAN relaxation of the perfect supercell, and band edges in the primitive cell, in our DFT code (144 atoms): 18 s on 32 vCPUs (Intel Xeon)."]}